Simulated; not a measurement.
{"formula": "B4C", "space_group": "Cm", "property": "vacancy", "of": {"defect": "B vacancy", "site": ["B", "2a", 0.6939, 0, 0.8083], "charge": 0}, "method": {"name": "r²SCAN supercell, relaxed in a fixed cell", "program": "dft", "known_error": "In 25 pure metals the vacancy's energy was 0.3 eV from the measured one on average and up to 1.1 eV off, and five vacancies other than O's in compounds with a gap were 0.2 to 1.1 eV too low; no alloy or metallic compound was checked, and of magnetic compounds only two oxides, whose O vacancies were 0.3 and 0.9 eV too high."}, "notes": ["It is in a supercell of 120 atoms that repeats every 10.1 Å.", "In the compound the chemical potential of B is at most its element's, and wherever it is lower, the vacancy costs less by as much.", "Only the neutral defect was calculated, though in a crystal with a gap a charged one may cost less.", "An element's sites are numbered in the order in which the structure lists them.", "The remaining notes are on the crystal's structure and ground state.", "The gap in r²SCAN is typically 20 to 30% too narrow, by our tests."], "structure": {"cell": {"a": 8.753, "b": 5.594, "c": 5.045, "beta": 118.8}, "sites": [["B", "2a", 0, 0, 0], ["B", "2a", 0.1852, 0, 0.6568], ["B", "2a", 0.3834, 0, 0.6312], ["B", "2a", 0.6939, 0, 0.8083], ["B", "4b", 0.0249, 0.1625, 0.324], ["B", "4b", 0.1327, 0.2568, 0.1185], ["B", "4b", 0.2509, 0.2543, 0.5141], ["B", "4b", 0.3566, 0.161, 0.304], ["C", "2a", 0.1965, 0, 0.9944], ["C", "2a", 0.5729, 0, 0.9232], ["C", "2a", 0.8177, 0, 0.701]], "relaxed_in": "r²SCAN", "starting_structure": "a calculated one from the Alexandria database"}, "values": {"formation_energy_with_its_atom_put_in_its_element_eV": 1.69, "the_same_with_no_atom_moved_eV": 2.01, "element_as": "α-rhombohedral B (space group R-3m)", "change_of_net_moment_muB": 1.0}, "ground_state": {"method": "r²SCAN", "program": "dft", "energy_above_hull_meV_per_atom": 0, "magnetic_order": "none"}, "notes_on_the_results": {"notes": ["Of the sites that DFT relaxed, the cheapest is B4.", "Relaxing moves the nearest atoms: 2 C by 0.03 Å outwards on average.", "The crystal's gap in r²SCAN is 3.22 eV, and the vacancy leaves 2.0 empty states in it, about 1.3 eV above the valence band, and 1.0 empty states in it, about 2.5 eV above the valence band.", "A learned potential (PET-OMat) gave DFT its first guesses, and found no other low minimum by pushing the atoms around this vacancy. DFT also started from the undistorted crystal, and that gave the form that counts. Also relaxed: B4 from its first guess, 0.60 eV higher (its largest move is C's 0.49 Å and its tightest new contact is C–C at 1.93 Å); B1 from the undistorted crystal, 3.21 eV higher (its largest move is B's 0.32 Å and its highest filled level lies about 0.4 eV above the valence band); B7 from the undistorted crystal, 3.29 eV higher (its largest move is B's 1.07 Å and its tightest new contact is B–B at 1.81 Å). Further sites were relaxed only with that potential, which puts B6, B8, B5 and 2 more higher, though it can misrank them."]}, "run_times": {"this_property": ["The learned potential PET-OMat, relaxations of a supercell with a vacancy (119 atoms, 8 defect positions): 4.1 min on 16 vCPUs (AMD EPYC).", "r²SCAN relaxation in a fixed cell, 10 runs (9 k-points): from 48 s (120 atoms, 4 steps) to 4.1 min (119 atoms, 18 steps) on 16 vCPUs (AMD EPYC), summing to 21 min.", "r²SCAN single point, 17 runs (119 atoms): from 15 s (9 k-points) to 2.1 min (24 k-points, spin-polarised) on 16 vCPUs, summing to 14 min.", "r²SCAN single point, 2 runs (15 atoms): 3 s (72 k-points) and 6 s (192 k-points) on 4 vCPUs (AMD EPYC).", "Together these used 11 vCPU-hours.", "Its runs, timed or not, include those on the perfect crystal, but not any shared ones behind its element's energy."]}}